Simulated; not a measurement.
{"formula": "LaY2Pt2", "space_group": "P4/mbm", "property": "relaxed structure and formation energy", "method": {"name": "r²SCAN", "program": "our DFT code", "known_error": "On alloys and other crystals with few anions or none in our tests, it missed measured formation enthalpies by 0.05 eV per atom and volumes by 1.5% on average. Its competing phases and elements may have used any of our builds. Put on one zero, their energies agreed within 0.13 meV per atom in nine of ten, but about one magnetic run in fifty ended in another state."}, "notes": ["A learned potential took the relaxation's first steps, and DFT finished it. No distortion of lower symmetry was looked for, except any that an order of spins or orbitals brings, so the crystal may be unstable against one.", "The values with spin–orbit coupling rest on a further run, with no atom moved. All the others leave it out. In our tests on six compounds, our DFT code and VASP differed by 0.01 eV per atom on average in the coupling's effect on the formation energy.", "The hull is built from a list of measured and predicted phases of these elements, in the same method. Most of those were relaxed by a learned potential and then loosely by DFT, which in a few left the potential's cell as it was.", "In our tests the cohesive energies of 22 transition metals missed by 0.4 eV per atom on average, and a compound carries its elements' errors in proportion.", "The states at the Fermi level are averaged over about 0.1 eV.", "The formation energy is relative to double hcp La, hcp Y (ferromagnetic in r²SCAN, unlike the real metal; the moments lower that metal by about 40 meV per Y atom) and fcc Pt.", "Our list of phases has no other structure of this formula, so none was compared."], "caution": "Some of these results are doubtful; see the notes after them.", "values": {"formation_energy_eV_per_atom": -1.027, "energy_above_hull_meV_per_atom": 93, "cohesive_energy_eV_per_atom": 5.73, "band_gap_eV": 0.0, "states_at_fermi_level_per_eV_per_atom": 0.93, "unenhanced_sommerfeld_coefficient_mJ_per_K2_per_mol_of_atoms": 2.19, "density_g_per_cm3": 9.52, "volume_Å3_per_atom": 24.67, "magnetic_order": "none", "formation_energy_with_spin_orbit_eV_per_atom": -1.009, "band_gap_with_spin_orbit_eV": 0.0, "states_at_fermi_level_with_spin_orbit_per_eV_per_atom": 0.9, "dimensions_of_bonding": 3, "is_polar": false, "nearest_neighbours_Å": {"Pt–Pt": 3.03, "La–Pt": 3.05, "Y–Pt": 3.05}, "neighbours": {"La": "4 Pt at 3.05 Å, 8 Y at 3.58 Å and 2 La at 4.00 Å", "Y": "6 Pt at 3.05 Å, 1 Y at 3.47 Å and 4 La at 3.58 Å", "Pt": "1 Pt at 3.03 Å, 6 Y at 3.05 Å and 2 La at 3.05 Å"}, "lowest_mixture_of_other_formulas": [{"formula": "La2Y3Pt4", "space_group": "P2_1/c", "share_of_atoms": 0.498, "formation_energy_eV_per_atom": -1.214, "structure_is_from": "Alexandria"}, {"formula": "Y5Pt3", "space_group": "P4/ncc", "share_of_atoms": 0.374, "formation_energy_eV_per_atom": -1.088, "structure_is_from": "Alexandria"}, {"formula": "La7Pt3", "space_group": "P6_3mc", "share_of_atoms": 0.128, "formation_energy_eV_per_atom": -0.844, "structure_is_from": "the Materials Project"}], "energy_above_that_mixture_meV_per_atom": 93}, "structure": {"cell": {"a": 7.858, "c": 3.996}, "sites": [["La", "2a", 0, 0, 0], ["Y", "4h", 0.1561, 0.6561, 0.5], ["Pt", "4g", 0.3637, 0.8637, 0]], "relaxed_in": "r²SCAN", "before_relaxation": {"source": "a calculated one from the Alexandria database", "space_group": "P4/mbm", "cell": {"a": 7.884, "c": 4.012}, "sites": [["La", "2a", 0, 0, 0], ["Y", "4h", 0.1574, 0.6574, 0.5], ["Pt", "4g", 0.3636, 0.8636, 0]]}}, "notes_on_the_results": {"notes": ["In a separate calculation of its elastic constants at 0 K, a strain lowered the structure's energy, so it came out mechanically unstable. These values are for it undistorted.", "No lower state came from starting with parallel or opposed spins."]}, "run_times": {"relaxation_and_ground_state": ["The learned potential PET-MAD, first guess at the structure, which DFT may not use (10 atoms): 12 s on 4 vCPUs (AMD EPYC).", "Our DFT code, r²SCAN single point, 8 runs (10 atoms): from 6 s (160 k-points, light settings) to 41 s (160 k-points, spin-polarised, light settings) on 4 vCPUs, summing to 2.6 min.", "Our DFT code, r²SCAN single point, 3 runs (10 atoms, 160 k-points, spin-polarised, light settings): 8 to 22 s each on 16 vCPUs, summing to 43 s.", "Our DFT code, r²SCAN relaxation (10 atoms, 160 k-points, 4 steps): 16 s on 16 vCPUs (Intel Xeon).", "Our DFT code, r²SCAN single point with band energies (10 atoms, 180 k-points, bands at 109 k-points): 7 s on 16 vCPUs (AMD EPYC).", "Our DFT code, r²SCAN single point with density of states (10 atoms, 108 k-points, 864-point k-mesh for the density of states): 26 s on 4 vCPUs (Intel Xeon).", "Our DFT code, r²SCAN+SOC single point with density of states (10 atoms, 108 k-points, 864-point k-mesh for the density of states): 37 s on 16 vCPUs (Intel Xeon).", "Together these used 41 vCPU-minutes."]}}